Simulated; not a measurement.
{"formula": "MnRh2O6", "space_group": "P4_2/mnm", "property": "magnetic ground state among collinear orders", "method": {"name": "r²SCAN+U (U = 1.7 eV on Mn)", "program": "dft", "known_error": "On oxides and halides with a U in our tests, it told rightly whether a magnet has a net moment or is an antiferromagnet in 158 of 184, missed measured ordered moments by 0.3 μB on average, and gave an order to 10 of 11 that really have none. Its competing phases and elements may have used any of our builds. Put on one zero, their energies agreed within 0.13 meV per atom in nine of ten, but about one magnetic run in fifty ended in another state."}, "notes": ["The moments are spins alone, and a site's is that within a sphere whose radius is about 0.4 of its atom's shortest bond. That holds only a third to three quarters of a 4d or 5d ion's spin.", "A label such as O1 counts that element's sites, in the structure's order.", "The polarisation is averaged over about 0.1 eV.", "Moments that are too large can reverse the polarisation's sign, as they do in iron."], "caution": "Some of these results are doubtful; see the notes after them.", "structure": {"cell": {"a": 4.464, "c": 9.066}, "sites": [["Mn", "2a", 0, 0, 0], ["Rh", "4e", 0, 0, 0.3328], ["O", "4f", 0.3006, 0.3006, 0], ["O", "8j", 0.3073, 0.3073, 0.3381]], "relaxed_in": "r²SCAN+U (U = 1.7 eV on Mn)", "starting_structure": "a calculated one from the Alexandria database"}, "values": {"magnetic_order": "ferrimagnetic", "kind_of_order_is_decided_in_this_method": true, "net_moment_μB_per_formula_unit": 1.04, "magnetisation_T": 0.13, "site_moments_μB": {"Mn": 2.62, "Rh": -0.45, "O1": -0.11, "O2": -0.14}, "spin_polarisation_at_fermi_level_percent": 21, "list_of_orders": [{"order": "parallel spins on Mn with Rh opposed", "energy_meV_per_magnetic_atom": 0}, {"order": "spins opposed in half of the Mn–Mn pairs at 4.46 Å and 1/4 at 5.52 Å", "energy_meV_per_magnetic_atom": 23}, {"order": "spins opposed in none of the Mn–Mn pairs at 4.46 Å and half at 5.52 Å", "energy_meV_per_magnetic_atom": 23}, {"order": "spins opposed in all of the Mn–Mn pairs at 4.46 Å and half at 5.52 Å (0.3 μB on Rh)", "energy_meV_per_magnetic_atom": 33}]}, "ground_state": {"method": "r²SCAN+U", "program": "dft", "energy_above_hull_meV_per_atom": 24}, "notes_on_the_results": {"notes": ["By their coarse meshes of k-points, the list's energies can be several meV off.", "This is the lowest state found from 21 collinear starts. The list's distances and energies, per Mn, are from rougher runs with fewer k-points, on the structure relaxed from parallel spins. With the two compared states relaxed and with the full k-points, the best other state whose large spins aren't parallel lies 23 meV per Mn higher. The best other state turns over less often than the simplest orders do, as with two layers up and two down, or unevenly, as with one spin in four. Against parallel spins, the lowest of the simplest lies at +75 meV per Mn with the full k-points. The list leaves out further states, from +63 up.", "The electrons with a U may settle in several states, and this is the lowest that a search found in this cell.", "The minority spin has a gap of 0.95 eV, with the Fermi level within 0.05 eV of its lower edge.", "The crystal comes out as a metal with its U, which suits insulators: a U favours moments, and an order of charges or orbitals that would open a gap can be missed.", "The ground state leaves out spin–orbit coupling, which is strong on Rh, and can change or remove the moments, and with them the order and any gap."]}}